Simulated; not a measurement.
{"formula": "ZrCl3", "space_group": "C2/m", "property": "electric field gradients and quadrupole couplings", "method": {"name": "r²SCAN+rVV10", "program": "dft", "known_error": "In our tests on 74 crystals, 83 quadrupole couplings of various elements lay typically 10% from the measured ones, and within 25% four times in five, though small ones can be far off."}, "notes": ["The gradients are for atoms at rest. Vzz is the tensor's principal value of largest size. A coupling is the size of eQVzz/h, for the isotope's tabulated quadrupole moment Q (Stone, IAEA, INDC(NDS)-0833, 2021). A site's number counts its element's sites in the structure's order."], "caution": "The crystal's structure or ground state is in some doubt; see the notes after the results.", "structure": {"cell": {"a": 6.303, "b": 10.613, "c": 6.071, "beta": 90.25}, "sites": [["Zr", "4g", 0, 0.1426, 0], ["Cl", "4i", 0.1731, 0, 0.7286], ["Cl", "8j", 0.1783, 0.3266, 0.7655]], "relaxed_in": "r²SCAN+rVV10", "starting_structure": "a calculated one from the Materials Project"}, "values": {"sites": {"Zr": {"Vzz_1e21_V_per_m2": 6.58, "asymmetry": 0.28, "isotope": "91Zr", "quadrupole_coupling_size_MHz": 28.0, "highest_NQR_line_MHz": 8.27}, "Cl1": {"Vzz_1e21_V_per_m2": -2.33, "asymmetry": 0.1, "Vzz_axis": "at 88° to its shortest bond (to Zr)", "isotope": "35Cl", "quadrupole_coupling_size_MHz": 4.6, "highest_NQR_line_MHz": 2.31}, "Cl2": {"Vzz_1e21_V_per_m2": -6.46, "asymmetry": 0.37, "Vzz_axis": "at 87° to its shortest bond (to Zr)", "isotope": "35Cl", "quadrupole_coupling_size_MHz": 12.8, "highest_NQR_line_MHz": 6.53}}}, "ground_state": {"method": "r²SCAN+rVV10", "program": "dft", "energy_above_hull_meV_per_atom": 4, "magnetic_order": "none", "kind_of_order_is_decided_in_this_method": false}, "notes_on_the_results": {"notes": ["By Löwdin's projections, Cl1's p orbital along the axis of Vzz holds 1.81 electrons, and the two across it 1.75 each on average; Cl2's p orbital along the axis of Vzz holds 1.88 electrons, and the two across it 1.77 each on average. These counts move charge from anions to cations, so they compare only between sites with like neighbours, and to about 0.03 electron. In our tests an imbalance of under 0.2 electron followed the gradient poorly.", "The remaining notes are on the crystal's structure and ground state.", "The crystal's relaxation began in space group P-31m with 8 atoms in the primitive cell, and didn't keep that symmetry.", "A rougher run with a net moment of 1 μB held in the primitive cell lay 6.8 meV per atom lower, so a state with moments probably lies lower.", "At its size, the gap in r²SCAN+rVV10 is typically 20 to 40% too narrow, by our tests, and can be under half the real one."]}, "run_times": {"this_property": ["r²SCAN+rVV10 single point with electric field gradients (8 atoms, 180 k-points): 12 s on 4 vCPUs (AMD EPYC).", "r²SCAN+rVV10 single point (8 atoms, 180 k-points): 16 s on 4 vCPUs (AMD EPYC).", "Together these used 1.9 vCPU-minutes."]}}